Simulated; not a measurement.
{"material": "Si/Si₀.₆₈₇₅Ge₀.₃₁₂₅ on Si₀.₂₅Ge₀.₇₅(110)", "family": "junctions of silicon, germanium and tin", "design": {"substrate": "Si0.25Ge0.75", "face": "110", "first": "Si", "second": "Si0.6875Ge0.3125"}, "junction": "Si/Si₀.₆₈₇₅Ge₀.₃₁₂₅ on Si₀.₂₅Ge₀.₇₅(110)", "substrate": "Si0.25Ge0.75", "face": "110", "method": "VASP. Each layer is strained to the substrate's lattice and relaxed in r²SCAN+rVV10. Its band edges are HSE06's, plus the shift that spin–orbit coupling gives the valence edge in r²SCAN. A superlattice of the two, relaxed in r²SCAN, lines them up. An alloy's conduction edge is the centre of its lowest unfolded valley. Its valence edge comes from the centre of its cell's three top levels, split again by the standard three-band formula, with its parents' calculated splitting under this strain and the cell's own strength of spin–orbit coupling.", "check_against_measurements": {"summary": "Against 19 measured junctions on (001), the barrier for holes missed by 0.10 eV on average, which passed narrowly. Most were measured by only one laboratory each, 17 have pure silicon as one side, and only three differ in tin, by up to 10%. The four barriers for electrons all join silicon to alloys with at most 35% germanium, so those in germanium-rich or tin alloys are unchecked, as are junctions of germanium with its tin alloys, the (110) face and the gaps.", "properties": {"barrier for holes": {"bar": "met", "least_change_taken_as_resolved": "0.2 eV"}, "barrier for electrons": {"bar": "missed, with only four measured junctions against the six needed, though those were 0.05 eV off on average", "least_change_taken_as_resolved": "0.2 eV"}}}, "limits": "The atoms are at rest and the interfaces abrupt. Each layer is taken as coherent and uniform, whether or not it could be grown so. This method's gaps are mostly too small, by up to about 0.3 eV in cubic III–V compounds, 0.5 in cubic II–VI ones and 0.9 in ZnO, so it can close a narrow gap that is really open. Against the centre of the top levels in cells of 256 atoms, in r²SCAN without spin–orbit coupling, an alloy's valence edge was mostly within 0.04 eV, but up to 0.12 too low in alloys of very unlike anions, whose highest, partly localised level lay up to 0.18 above it. The small cell also mixes the valleys, so the conduction edge can lie 0.3 eV above the cell's lowest level, and is then uncertain by about 0.1.", "definition": "A barrier is the step in energy that a carrier meets in passing from the first layer into the second, as the mean of the superlattice's two interfaces. For electrons it is the second layer's conduction edge less the first's, and for holes the first layer's valence edge less the second's.", "barriers_eV": {"HSE06": {"electrons": 0.179, "holes": -0.149}, "HSE06 with spin–orbit coupling": {"electrons": 0.179, "holes": -0.161}}, "alignment_as_calculated": "of type II, with electrons in the first layer and holes in the second, whose edges lie 0.75 eV apart, though its smaller barrier is near enough to zero for the method's error to change the type", "first_layer": {"material": "Si", "cell": "four atoms", "unstrained_a_by_Vegards_law_A": 5.432, "mean_strain_in_plane_percent": 3.02, "strain_along_growth_axis_percent": -1.27, "mean_tensile_stress_in_plane_GPa": 6.3, "mean_bond_lengths_A": {"Si–Si": 2.39}, "band_gap_eV": {"HSE06": 0.91, "HSE06 with spin–orbit coupling": 0.909}, "HSE06_valleys_above_conduction_edge_eV": {"Δ": [-0.0, -0.0, 0.07], "X": [0.16, 0.16, 0.03], "L": [0.67, 0.67, 1.06, 1.06], "Γ": [1.86]}, "r2SCAN_splitting_of_top_two_valence_bands_eV": 0.353, "structure_before_relaxing": {"cell_A": [[3.957, 0.0, 0.0], [0.0, 5.596, 0.0], [0.0, 0.0, 3.773]], "symbols": ["Si", "Si", "Si", "Si"], "positions_A": [[0.0, 0.0, 0.943], [0.0, 1.399, 2.83], [1.978, 2.798, 2.83], [1.978, 4.197, 0.943]]}, "structure_after_relaxing": {"cell_A": [[3.957, 0.0, 0.0], [0.0, 5.596, 0.0], [0.0, 0.0, 3.792]], "symbols": ["Si", "Si", "Si", "Si"], "positions_A": [[0.0, -0.013, 0.948], [-0.0, 1.412, 2.844], [1.978, 2.785, 2.844], [1.978, 4.21, 0.948]]}}, "second_layer": {"material": "Si0.6875Ge0.3125", "cell": "one special quasirandom structure of 32 atoms", "unstrained_a_by_Vegards_law_A": 5.5, "mean_strain_in_plane_percent": 1.75, "strain_along_growth_axis_percent": -0.94, "mean_tensile_stress_in_plane_GPa": 3.8, "mean_bond_lengths_A": {"Ge–Ge": 2.453, "Si–Ge": 2.416, "Si–Si": 2.379}, "band_gap_eV": {"HSE06": 0.94, "HSE06 with spin–orbit coupling": 0.927}, "HSE06_valleys_above_conduction_edge_eV": {"Δ": [0.0, 0.0, 0.05], "X": [0.12, 0.11, 0.06], "L": [0.4, 0.41, 0.7, 0.68], "Γ": [1.6]}, "splitting_of_top_two_valence_bands_from_its_parents_under_this_strain_eV": 0.185, "small_cells_own_highest_level_above_the_valence_edge_eV": 0.02, "structure_before_relaxing": {"cell_A": [[7.914, 0.0, 0.0], [0.0, 11.192, 0.0], [0.0, 0.0, 7.698]], "symbols": ["Si", "Si", "Ge", "Si", "Ge", "Si", "Ge", "Si", "Ge", "Si", "Si", "Si", "Si", "Si", "Si", "Si", "Si", "Si", "Si", "Si", "Si", "Ge", "Ge", "Ge", "Si", "Ge", "Si", "Si", "Ge", "Ge", "Si", "Si"], "positions_A": [[0.0, 0.0, 0.962], [0.0, 1.399, 2.887], [1.978, 2.798, 2.887], [1.978, 4.197, 0.962], [0.0, 0.0, 4.811], [0.0, 1.399, 6.736], [1.978, 2.798, 6.736], [1.978, 4.197, 4.811], [0.0, 5.596, 0.962], [0.0, 6.995, 2.887], [1.978, 8.394, 2.887], [1.978, 9.793, 0.962], [0.0, 5.596, 4.811], [0.0, 6.995, 6.736], [1.978, 8.394, 6.736], [1.978, 9.793, 4.811], [3.957, 0.0, 0.962], [3.957, 1.399, 2.887], [5.935, 2.798, 2.887], [5.935, 4.197, 0.962], [3.957, 0.0, 4.811], [3.957, 1.399, 6.736], [5.935, 2.798, 6.736], [5.935, 4.197, 4.811], [3.957, 5.596, 0.962], [3.957, 6.995, 2.887], [5.935, 8.394, 2.887], [5.935, 9.793, 0.962], [3.957, 5.596, 4.811], [3.957, 6.995, 6.736], [5.935, 8.394, 6.736], [5.935, 9.793, 4.811]]}, "structure_after_relaxing": {"cell_A": [[7.914, 0.0, 0.0], [0.0, 11.192, 0.0], [0.0, 0.0, 7.705]], "symbols": ["Si", "Si", "Ge", "Si", "Ge", "Si", "Ge", "Si", "Ge", "Si", "Si", "Si", "Si", "Si", "Si", "Si", "Si", "Si", "Si", "Si", "Si", "Ge", "Ge", "Ge", "Si", "Ge", "Si", "Si", "Ge", "Ge", "Si", "Si"], "positions_A": [[0.0, -0.018, 0.968], [-0.022, 1.398, 2.856], [1.978, 2.777, 2.885], [1.997, 4.226, 0.969], [-0.004, -0.013, 4.811], [0.003, 1.377, 6.774], [1.95, 2.801, 6.747], [1.941, 4.22, 4.81], [-0.003, 5.609, 0.972], [0.004, 7.042, 2.909], [1.953, 8.412, 2.882], [1.965, 9.808, 0.971], [0.022, 5.633, 4.809], [0.002, 7.036, 6.723], [1.958, 8.418, 6.749], [1.996, 9.786, 4.807], [3.958, -0.05, 0.991], [3.978, 1.373, 2.888], [5.936, 2.757, 2.861], [5.917, 4.203, 0.992], [3.961, -0.048, 4.786], [3.952, 1.354, 6.741], [5.961, 2.777, 6.772], [5.973, 4.201, 4.786], [3.96, 5.563, 0.968], [3.953, 7.036, 2.857], [5.961, 8.406, 2.886], [5.95, 9.801, 0.967], [3.933, 5.581, 4.812], [3.958, 7.03, 6.775], [5.958, 8.41, 6.745], [5.918, 9.78, 4.812]]}}, "superlattice_before_relaxing": {"cell_A": [[7.914, 0.0, 0.0], [0.0, 11.192, 0.0], [0.0, 0.0, 30.58]], "symbols": ["Si", "Si", "Si", "Si", "Si", "Si", "Si", "Si", "Si", "Si", "Si", "Si", "Si", "Si", "Si", "Si", "Si", "Si", "Si", "Si", "Si", "Si", "Si", "Si", "Si", "Si", "Si", "Si", "Si", "Si", "Si", "Si", "Si", "Si", "Si", "Si", "Si", "Si", "Si", "Si", "Si", "Si", "Si", "Si", "Si", "Si", "Si", "Si", "Si", "Si", "Si", "Si", "Si", "Si", "Si", "Si", "Si", "Si", "Si", "Si", "Si", "Si", "Si", "Si", "Si", "Si", "Ge", "Si", "Ge", "Si", "Ge", "Si", "Ge", "Si", "Si", "Si", "Si", "Si", "Si", "Si", "Si", "Si", "Si", "Si", "Si", "Ge", "Ge", "Ge", "Si", "Ge", "Si", "Si", "Ge", "Ge", "Si", "Si", "Si", "Si", "Ge", "Si", "Ge", "Si", "Ge", "Si", "Ge", "Si", "Si", "Si", "Si", "Si", "Si", "Si", "Si", "Si", "Si", "Si", "Si", "Ge", "Ge", "Ge", "Si", "Ge", "Si", "Si", "Ge", "Ge", "Si", "Si"], "positions_A": [[0.0, 11.179, 0.948], [0.0, 1.412, 2.844], [1.978, 2.785, 2.844], [1.978, 4.21, 0.948], [0.0, 11.179, 4.74], [0.0, 1.412, 6.637], [1.978, 2.785, 6.637], [1.978, 4.21, 4.74], [0.0, 11.179, 8.533], [0.0, 1.412, 10.429], [1.978, 2.785, 10.429], [1.978, 4.21, 8.533], [0.0, 11.179, 12.325], [0.0, 1.412, 14.222], [1.978, 2.785, 14.222], [1.978, 4.21, 12.325], [0.0, 5.583, 0.948], [0.0, 7.008, 2.844], [1.978, 8.381, 2.844], [1.978, 9.806, 0.948], [0.0, 5.583, 4.74], [0.0, 7.008, 6.637], [1.978, 8.381, 6.637], [1.978, 9.806, 4.74], [0.0, 5.583, 8.533], [0.0, 7.008, 10.429], [1.978, 8.381, 10.429], [1.978, 9.806, 8.533], [0.0, 5.583, 12.325], [0.0, 7.008, 14.222], [1.978, 8.381, 14.222], [1.978, 9.806, 12.325], [3.957, 11.179, 0.948], [3.957, 1.412, 2.844], [5.935, 2.785, 2.844], [5.935, 4.21, 0.948], [3.957, 11.179, 4.74], [3.957, 1.412, 6.637], [5.935, 2.785, 6.637], [5.935, 4.21, 4.74], [3.957, 11.179, 8.533], [3.957, 1.412, 10.429], [5.935, 2.785, 10.429], [5.935, 4.21, 8.533], [3.957, 11.179, 12.325], [3.957, 1.412, 14.222], [5.935, 2.785, 14.222], [5.935, 4.21, 12.325], [3.957, 5.583, 0.948], [3.957, 7.008, 2.844], [5.935, 8.381, 2.844], [5.935, 9.806, 0.948], [3.957, 5.583, 4.74], [3.957, 7.008, 6.637], [5.935, 8.381, 6.637], [5.935, 9.806, 4.74], [3.957, 5.583, 8.533], [3.957, 7.008, 10.429], [5.935, 8.381, 10.429], [5.935, 9.806, 8.533], [3.957, 5.583, 12.325], [3.957, 7.008, 14.222], [5.935, 8.381, 14.222], [5.935, 9.806, 12.325], [0.0, 11.174, 16.137], [7.892, 1.398, 18.026], [1.978, 2.777, 18.055], [1.997, 4.226, 16.138], [7.91, 11.179, 19.98], [0.003, 1.377, 21.944], [1.95, 2.801, 21.916], [1.941, 4.22, 19.98], [7.911, 5.609, 16.142], [0.004, 7.042, 18.079], [1.953, 8.412, 18.052], [1.965, 9.808, 16.141], [0.022, 5.633, 19.978], [0.002, 7.036, 21.893], [1.958, 8.418, 21.919], [1.996, 9.786, 19.977], [3.958, 11.142, 16.16], [3.978, 1.373, 18.058], [5.936, 2.757, 18.03], [5.917, 4.203, 16.162], [3.961, 11.144, 19.956], [3.952, 1.354, 21.91], [5.961, 2.777, 21.941], [5.973, 4.201, 19.956], [3.96, 5.563, 16.137], [3.953, 7.036, 18.026], [5.961, 8.406, 18.056], [5.95, 9.801, 16.136], [3.933, 5.581, 19.982], [3.958, 7.03, 21.945], [5.958, 8.41, 21.915], [5.918, 9.78, 19.982], [0.0, 11.174, 23.843], [7.892, 1.398, 25.731], [1.978, 2.777, 25.76], [1.997, 4.226, 23.844], [7.91, 11.179, 27.685], [0.003, 1.377, 29.649], [1.95, 2.801, 29.622], [1.941, 4.22, 27.685], [7.911, 5.609, 23.847], [0.004, 7.042, 25.784], [1.953, 8.412, 25.757], [1.965, 9.808, 23.846], [0.022, 5.633, 27.683], [0.002, 7.036, 29.598], [1.958, 8.418, 29.624], [1.996, 9.786, 27.682], [3.958, 11.142, 23.866], [3.978, 1.373, 25.763], [5.936, 2.757, 25.736], [5.917, 4.203, 23.867], [3.961, 11.144, 27.661], [3.952, 1.354, 29.615], [5.961, 2.777, 29.647], [5.973, 4.201, 27.661], [3.96, 5.563, 23.842], [3.953, 7.036, 25.731], [5.961, 8.406, 25.761], [5.95, 9.801, 23.841], [3.933, 5.581, 27.687], [3.958, 7.03, 29.65], [5.958, 8.41, 29.62], [5.918, 9.78, 27.687]]}, "superlattice_after_relaxing": {"cell_A": [[7.914, 0.0, 0.0], [0.0, 11.192, 0.0], [0.0, 0.0, 30.58]], "symbols": ["Si", "Si", "Si", "Si", "Si", "Si", "Si", "Si", "Si", "Si", "Si", "Si", "Si", "Si", "Si", "Si", "Si", "Si", "Si", "Si", "Si", "Si", "Si", "Si", "Si", "Si", "Si", "Si", "Si", "Si", "Si", "Si", "Si", "Si", "Si", "Si", "Si", "Si", "Si", "Si", "Si", "Si", "Si", "Si", "Si", "Si", "Si", "Si", "Si", "Si", "Si", "Si", "Si", "Si", "Si", "Si", "Si", "Si", "Si", "Si", "Si", "Si", "Si", "Si", "Si", "Si", "Ge", "Si", "Ge", "Si", "Ge", "Si", "Ge", "Si", "Si", "Si", "Si", "Si", "Si", "Si", "Si", "Si", "Si", "Si", "Si", "Ge", "Ge", "Ge", "Si", "Ge", "Si", "Si", "Ge", "Ge", "Si", "Si", "Si", "Si", "Ge", "Si", "Ge", "Si", "Ge", "Si", "Ge", "Si", "Si", "Si", "Si", "Si", "Si", "Si", "Si", "Si", "Si", "Si", "Si", "Ge", "Ge", "Ge", "Si", "Ge", "Si", "Si", "Ge", "Ge", "Si", "Si"], "positions_A": [[0.003, 11.172, 0.971], [0.0, 1.417, 2.856], [1.977, 2.787, 2.857], [1.972, 4.235, 0.985], [0.001, 11.183, 4.75], [0.001, 1.413, 6.647], [1.979, 2.786, 6.648], [1.98, 4.209, 4.753], [0.001, 11.181, 8.542], [0.001, 1.413, 10.437], [1.978, 2.788, 10.435], [1.979, 4.212, 8.54], [0.001, 11.179, 12.331], [-0.0, 1.414, 14.223], [1.982, 2.778, 14.219], [1.98, 4.211, 12.33], [0.001, 5.609, 0.954], [-0.0, 7.014, 2.858], [1.977, 8.378, 2.855], [1.97, 9.798, 0.958], [0.0, 5.581, 4.747], [0.001, 7.01, 6.64], [1.979, 8.384, 6.643], [1.98, 9.811, 4.746], [0.001, 5.586, 8.536], [0.001, 7.008, 10.433], [1.979, 8.381, 10.437], [1.979, 9.807, 8.541], [0.001, 5.585, 12.33], [-0.002, 7.029, 14.208], [1.982, 8.385, 14.234], [1.981, 9.807, 12.334], [3.954, 11.146, 0.974], [3.958, 1.413, 2.846], [5.938, 2.788, 2.859], [5.942, 4.236, 0.987], [3.958, 11.186, 4.747], [3.957, 1.413, 6.647], [5.936, 2.786, 6.65], [5.935, 4.209, 4.756], [3.958, 11.181, 8.543], [3.957, 1.415, 10.438], [5.937, 2.788, 10.437], [5.936, 4.212, 8.542], [3.957, 11.179, 12.331], [3.958, 1.403, 14.231], [5.933, 2.778, 14.22], [5.935, 4.212, 12.332], [3.956, 5.58, 0.996], [3.958, 7.013, 2.872], [5.937, 8.381, 2.853], [5.945, 9.799, 0.952], [3.958, 5.584, 4.759], [3.958, 7.01, 6.648], [5.936, 8.384, 6.642], [5.936, 9.812, 4.745], [3.958, 5.585, 8.54], [3.958, 7.009, 10.432], [5.936, 8.382, 10.437], [5.936, 9.807, 8.54], [3.957, 5.585, 12.323], [3.96, 7.008, 14.215], [5.933, 8.387, 14.229], [5.934, 9.81, 12.333], [-0.003, 11.18, 16.115], [7.891, 1.393, 18.013], [1.979, 2.776, 18.041], [2.003, 4.201, 16.102], [7.909, 11.175, 19.97], [0.002, 1.374, 21.934], [1.949, 2.8, 21.904], [1.939, 4.221, 19.966], [7.91, 5.583, 16.137], [0.005, 7.037, 18.065], [1.954, 8.416, 18.04], [1.973, 9.816, 16.131], [0.023, 5.638, 19.971], [0.001, 7.035, 21.889], [1.956, 8.416, 21.913], [1.995, 9.78, 19.971], [3.96, 11.175, 16.135], [3.978, 1.371, 18.056], [5.933, 2.754, 18.015], [5.91, 4.177, 16.124], [3.961, 11.137, 19.948], [3.952, 1.351, 21.899], [5.961, 2.777, 21.929], [5.975, 4.203, 19.939], [3.961, 5.566, 16.088], [3.952, 7.032, 17.996], [5.96, 8.407, 18.047], [5.941, 9.807, 16.132], [3.931, 5.582, 19.962], [3.957, 7.028, 21.934], [5.958, 8.408, 21.91], [5.918, 9.773, 19.976], [-0.001, 11.172, 23.834], [7.891, 1.396, 25.723], [1.978, 2.774, 25.754], [1.996, 4.222, 23.836], [7.908, 11.179, 27.68], [0.003, 1.373, 29.648], [1.946, 2.808, 29.625], [1.939, 4.219, 27.681], [7.911, 5.607, 23.843], [0.004, 7.042, 25.781], [1.952, 8.412, 25.748], [1.964, 9.807, 23.838], [0.022, 5.633, 27.68], [0.004, 7.015, 29.612], [1.953, 8.415, 29.612], [1.993, 9.785, 27.673], [3.957, 11.14, 23.856], [3.979, 1.368, 25.754], [5.934, 2.754, 25.727], [5.916, 4.201, 23.858], [3.961, 11.143, 27.654], [3.951, 1.361, 29.605], [5.965, 2.784, 29.65], [5.975, 4.198, 27.655], [3.959, 5.562, 23.836], [3.952, 7.034, 25.729], [5.961, 8.406, 25.753], [5.95, 9.799, 23.834], [3.932, 5.579, 27.691], [3.954, 7.031, 29.658], [5.962, 8.405, 29.613], [5.919, 9.775, 27.68]]}, "run_times": ["r²SCAN+rVV10 relaxation of a strained layer in VASP, 2 runs (4 to 32 atoms): 120 to 2,258 s each on 16 vCPUs (Intel Xeon).", "r²SCAN and HSE06 levels of a strained layer in VASP, 2 runs (4 to 32 atoms): 34 to 2,055 s each on 16 vCPUs (Intel Xeon).", "r²SCAN levels of a strained layer, without and with spin–orbit coupling, in VASP, 2 runs (4 to 32 atoms): 26 to 586 s each on 16 vCPUs (AMD EPYC).", "r²SCAN relaxation of the superlattice in VASP (128 atoms): 599 s on 60 vCPUs (AMD EPYC)."]}